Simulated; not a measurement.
{"formula": "SrYAl4", "space_group": "F-43m", "property": "electric field gradients and quadrupole couplings", "method": {"name": "r²SCAN", "program": "dft", "known_error": "In our tests on 74 crystals, 83 quadrupole couplings of various elements lay typically 10% from the measured ones, and within 25% four times in five, though small ones can be far off."}, "notes": ["The gradients are for atoms at rest. Vzz is the tensor's principal value of largest size. A coupling is the size of eQVzz/h, for the isotope's tabulated quadrupole moment Q (Stone, IAEA, INDC(NDS)-0833, 2021)."], "structure": {"cell": {"a": 8.042}, "sites": [["Sr", "4a", 0, 0, 0], ["Y", "4c", 0.25, 0.25, 0.25], ["Al", "16e", 0.6245, 0.6245, 0.6245]], "relaxed_in": "r²SCAN", "starting_structure": "a calculated one from the Alexandria database"}, "values": {"sites": {"Sr": {"Vzz_1e21_V_per_m2": 0.0}, "Y": {"Vzz_1e21_V_per_m2": 0.0}, "Al": {"Vzz_1e21_V_per_m2": 1.03, "asymmetry": 0.0, "Vzz_axis": "along ⟨111⟩", "isotope": "27Al", "quadrupole_coupling_size_MHz": 3.65, "highest_NQR_line_MHz": 1.09}}}, "ground_state": {"method": "r²SCAN", "program": "dft", "energy_above_hull_meV_per_atom": 52, "magnetic_order": "none"}, "notes_on_the_results": {"notes": ["Among the atoms of Al, Vzz lies along 4 different directions.", "By Löwdin's projections, Al's p orbital along the axis of Vzz holds 0.64 electrons, and the two across it 0.80 each on average. These counts move charge from anions to cations, so they compare only between sites with like neighbours, and to about 0.03 electron. In our tests an imbalance of under 0.2 electron followed the gradient poorly."]}, "run_times": {"this_property": ["r²SCAN single point with electric field gradients, 2 runs (6 atoms): 8 s (11×11×11 k-mesh) and 14 s (15×15×15 k-mesh) on 4 vCPUs (AMD EPYC).", "r²SCAN single point (6 atoms, 9×9×9 k-mesh): 8 s on 4 vCPUs (AMD EPYC).", "Together these used 2.0 vCPU-minutes."]}}